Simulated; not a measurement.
{"material": "amorphous Al₀.₉La₀.₁O₁.₅ on 4H-SiC", "family": "amorphous insulators on GaN and silicon carbide", "design": {"channel": "4H-SiC", "host": "Al", "guest": "La", "share": 0.1, "nitrogen": 0}, "what": "one cell of amorphous Al₀.₉La₀.₁O₁.₅", "formula": "Al43La5O72", "method": "Quenched from the melt with the learned potential PET-MAD, which also gave the vibrations, and relaxed with its cell in r²SCAN (our DFT code). The gap with vibrations is from one snapshot, so its difference from the gap at rest is noisy. A gap is at Γ. It passes over one filled level for every 20 anions, and up to as many empty ones that are spread over fewer than ten atoms. Our DFT code is version 0.2.0, and VASP is version 6.6.1, in our patched build r10. PET-MAD gives forces in two ways, as the gradient of its energy and by a quicker direct prediction, which needn't agree with it. This cell was quenched with the gradient, and the glasses in the method's own check against measurements with the direct forces. The optical permittivity is from r²SCAN in VASP.", "check_against_measurements": {"summary": "Barriers for holes were compared with 18 photoemission values from three groups, mostly of simple oxides on GaN. A change of insulator within one group's values was 0.63 eV off, against 1.03 eV for predicting no change, but among the metal oxides alone it was hardly better than predicting no change. Barriers for electrons failed the same check (1.6 eV off, no better than no change), and oxynitrides, the interface's own dipole and the other properties are unchecked.", "properties": {"barrier for holes": {"bar": "missed, with an error in a change of 0.63 eV, where 0.5 was allowed and predicting no change gives 1.03", "least_change_taken_as_resolved": "0.65 eV"}}, "failed": {"barrier for electrons": "an error in a change of 1.63 eV, against a bar of 0.50 and 1.60 for predicting no change"}}, "known_limit": "Against 12 measured cases on GaN and SiC, ten of this method's conduction edges were within about 0.8 eV, as often high as low. MgO's was about 3 eV too low, and that of an oxide of Al and Ti 1.5 eV too high. So a change in the barrier for electrons between insulators was no better than predicting none.", "caveats": ["By our own rule, a cell is partly crystallised if its cations' strongest Bragg peak is over half a perfect crystal's. Glassy ones have 0.15 to 0.4 of it, and some lie between.", "The hybrid's gaps of these glasses can miss those of real films by about 2 eV either way. Silica's is 9.9 eV against a measured 8.9 (Afanas'ev and Stesmans, 2000), and MgO's barriers on GaN are 2.3 eV for holes and 0.1 for electrons, against a measured 1.2 and 2.8 (Supardan and colleagues, 2019)."], "quench_ps": 14.4, "partly_crystallised": false, "density_g_cm3": 3.482, "optical_permittivity_zz": 2.898, "gap_ev": {"r2scan": 4.402, "hse06": 5.488, "dielectric_dependent_pbe0": 7.155, "dielectric_dependent_pbe0_with_vibrations": 7.053}, "cations": {"Al": {"anions_around": 4.465, "median_bond_angstrom": 1.804}, "La": {"anions_around": 7.8, "median_bond_angstrom": 2.581}}, "largest_force_left_ev_angstrom": 0.018, "structure_from_learned_potential": {"lattice_angstrom": [[11.311, 0.0, 0.0], [0.0, 11.311, 0.0], [0.0, 0.0, 11.311]], "sites_fractional": [["O", 0.2705, 0.1111, 0.8028], ["Al", 0.9762, 0.7591, 0.2941], ["O", 0.3385, 0.1889, 0.3862], ["O", 0.6162, 0.1082, 0.0081], ["Al", 0.6893, 0.0064, 0.1024], ["O", 0.9509, 0.3812, 0.826], ["Al", 0.6149, 0.0705, 0.8535], ["La", 0.3114, 0.4637, 0.6438], ["O", 0.269, 0.3301, 0.2134], ["Al", 0.9416, 0.2817, 0.4335], ["O", 0.5908, 0.3764, 0.3278], ["O", 0.4523, 0.9911, 0.4367], ["O", 0.6904, 0.997, 0.3856], ["La", 0.9626, 0.1769, 0.1588], ["O", 0.7112, 0.9578, 0.8226], ["O", 0.1765, 0.0999, 0.5653], ["O", 0.3043, 0.8661, 0.7299], ["O", 0.0285, 0.1589, 0.7547], ["Al", 0.3157, 0.0711, 0.4848], ["Al", 0.5126, 0.7081, 0.8494], ["O", 0.5471, 0.1597, 0.2515], ["O", 0.5934, 0.9429, 0.6159], ["O", 0.6046, 0.1888, 0.4703], ["O", 0.6839, 0.7199, 0.1741], ["O", 0.1824, 0.4926, 0.4493], ["Al", 0.7529, 0.4241, 0.3812], ["Al", 0.7007, 0.7095, 0.3463], ["O", 0.925, 0.6599, 0.1868], ["Al", 0.0018, 0.3026, 0.7003], ["Al", 0.5513, 0.9444, 0.3212], ["O", 0.5425, 0.791, 0.3466], ["Al", 0.063, 0.7166, 0.9416], ["O", 0.7113, 0.5413, 0.7342], ["Al", 0.6946, 0.1497, 0.329], ["Al", 0.0833, 0.9914, 0.4996], ["O", 0.0651, 0.7553, 0.7903], ["O", 0.2241, 0.7131, 0.9823], ["Al", 0.7228, 0.5495, 0.8898], ["O", 0.2774, 0.9487, 0.9869], ["Al", 0.0557, 0.5051, 0.3575], ["O", 0.3602, 0.1824, 0.0339], ["O", 0.6763, 0.4646, 0.5175], ["O", 0.4077, 0.1234, 0.6095], ["Al", 0.5455, 0.0693, 0.5505], ["O", 0.5887, 0.7418, 0.7176], ["Al", 0.8485, 0.3279, 0.9479], ["O", 0.4673, 0.0375, 0.8371], ["Al", 0.3843, 0.3335, 0.971], ["O", 0.4912, 0.5821, 0.5694], ["Al", 0.1743, 0.1674, 0.7011], ["Al", 0.5101, 0.1881, 0.0989], ["O", 0.3997, 0.6108, 0.8177], ["O", 0.6118, 0.6449, 0.9511], ["O", 0.4488, 0.7005, 0.125], ["O", 0.8311, 0.8979, 0.5996], ["Al", 0.8197, 0.7231, 0.0878], ["Al", 0.2161, 0.2181, 0.2976], ["O", 0.1889, 0.5115, 0.8158], ["O", 0.3162, 0.8504, 0.2021], ["O", 0.5952, 0.1833, 0.7449], ["O", 0.0816, 0.0948, 0.0023], ["O", 0.1995, 0.0848, 0.202], ["Al", 0.8258, 0.9325, 0.4473], ["Al", 0.1973, 0.6479, 0.457], ["O", 0.7301, 0.5569, 0.307], ["O", 0.6831, 0.7128, 0.5052], ["O", 0.153, 0.3202, 0.6719], ["Al", 0.8285, 0.8722, 0.8977], ["La", 0.7066, 0.3387, 0.6796], ["O", 0.0661, 0.2393, 0.3477], ["Al", 0.2855, 0.5824, 0.914], ["Al", 0.5775, 0.7884, 0.0749], ["Al", 0.9455, 0.5233, 0.1058], ["O", 0.8204, 0.772, 0.7758], ["O", 0.0705, 0.8767, 0.6069], ["O", 0.9027, 0.2876, 0.586], ["O", 0.0384, 0.5652, 0.9816], ["O", 0.8126, 0.5795, 0.0157], ["O", 0.1243, 0.3384, 0.0024], ["O", 0.4355, 0.3693, 0.4953], ["Al", 0.1769, 0.7897, 0.6893], ["Al", 0.5224, 0.4868, 0.4407], ["O", 0.5163, 0.337, 0.0564], ["Al", 0.4135, 0.7167, 0.2799], ["Al", 0.9456, 0.8503, 0.7069], ["O", 0.2317, 0.6745, 0.6053], ["O", 0.9232, 0.437, 0.4012], ["O", 0.8671, 0.1746, 0.9487], ["Al", 0.7028, 0.8596, 0.6918], ["O", 0.566, 0.9322, 0.1642], ["O", 0.8362, 0.8062, 0.3516], ["O", 0.0767, 0.4846, 0.202], ["O", 0.4696, 0.8239, 0.9495], ["O", 0.4722, 0.5717, 0.3171], ["O", 0.214, 0.9638, 0.413], ["O", 0.8926, 0.3721, 0.0904], ["O", 0.0563, 0.6648, 0.3886], ["Al", 0.6444, 0.6105, 0.6123], ["Al", 0.4261, 0.1717, 0.7601], ["Al", 0.1982, 0.9316, 0.2616], ["Al", 0.1926, 0.4163, 0.1187], ["O", 0.7195, 0.3904, 0.8962], ["O", 0.9487, 0.0285, 0.4351], ["O", 0.9338, 0.7893, 0.9937], ["O", 0.7767, 0.0927, 0.1945], ["O", 0.7367, 0.872, 0.0302], ["O", 0.8029, 0.2629, 0.3575], ["O", 0.3124, 0.7249, 0.3962], ["Al", 0.9829, 0.0926, 0.8842], ["Al", 0.2312, 0.0885, 0.0439], ["O", 0.0593, 0.8746, 0.2425], ["O", 0.3962, 0.317, 0.8159], ["Al", 0.4855, 0.2633, 0.3871], ["Al", 0.3363, 0.8106, 0.0501], ["Al", 0.0803, 0.4409, 0.8962], ["Al", 0.3327, 0.9678, 0.8415], ["La", 0.5824, 0.5128, 0.1548], ["La", 0.4468, 0.7893, 0.556], ["O", 0.944, 0.9562, 0.8295], ["O", 0.3145, 0.4708, 0.0225]]}, "structure_after_r2scan": {"lattice_angstrom": [[11.024, 0.106, -0.126], [0.106, 11.6, -0.374], [-0.126, -0.374, 11.228]], "sites_fractional": [["O", 0.273, 0.0996, 0.8069], ["Al", 0.9779, 0.7567, 0.2942], ["O", 0.3372, 0.198, 0.3921], ["O", 0.621, 0.1037, 0.0178], ["Al", 0.6885, 0.9973, 0.1042], ["O", 0.9459, 0.3711, 0.8381], ["Al", 0.6326, 0.0741, 0.8586], ["La", 0.3111, 0.4771, 0.6437], ["O", 0.2623, 0.3258, 0.2112], ["Al", 0.9364, 0.293, 0.4359], ["O", 0.5814, 0.3806, 0.3236], ["O", 0.4531, 0.9991, 0.4301], ["O", 0.6895, 0.9997, 0.3909], ["La", 0.9494, 0.1846, 0.1626], ["O", 0.7165, 0.9511, 0.8258], ["O", 0.1762, 0.1198, 0.5716], ["O", 0.3207, 0.8596, 0.7381], ["O", 0.0168, 0.1468, 0.7492], ["Al", 0.3165, 0.0835, 0.4861], ["Al", 0.5125, 0.7158, 0.8423], ["O", 0.5483, 0.1656, 0.2542], ["O", 0.5964, 0.9431, 0.6099], ["O", 0.6094, 0.1929, 0.4764], ["O", 0.6864, 0.7182, 0.1721], ["O", 0.1853, 0.4966, 0.4487], ["Al", 0.7473, 0.4296, 0.373], ["Al", 0.7021, 0.7074, 0.3433], ["O", 0.9291, 0.6568, 0.1815], ["Al", 0.9816, 0.288, 0.7079], ["Al", 0.5509, 0.9377, 0.3207], ["O", 0.5417, 0.79, 0.344], ["Al", 0.066, 0.6939, 0.928], ["O", 0.6974, 0.5412, 0.7321], ["Al", 0.6969, 0.1456, 0.3323], ["Al", 0.0869, 0.9999, 0.5137], ["O", 0.0699, 0.7488, 0.7826], ["O", 0.224, 0.7124, 0.9826], ["Al", 0.7157, 0.5457, 0.8864], ["O", 0.2702, 0.9485, 0.9888], ["Al", 0.052, 0.5061, 0.357], ["O", 0.3562, 0.1708, 0.0381], ["O", 0.6763, 0.4766, 0.5101], ["O", 0.4152, 0.1255, 0.611], ["Al", 0.5552, 0.0688, 0.547], ["O", 0.5874, 0.749, 0.7138], ["Al", 0.8353, 0.3269, 0.943], ["O", 0.48, 0.0383, 0.8404], ["Al", 0.3582, 0.3204, 0.974], ["O", 0.4849, 0.592, 0.5629], ["Al", 0.1728, 0.1707, 0.7197], ["Al", 0.5079, 0.1873, 0.101], ["O", 0.4116, 0.6038, 0.8227], ["O", 0.6193, 0.6616, 0.9466], ["O", 0.4452, 0.7022, 0.1173], ["O", 0.8377, 0.903, 0.6011], ["Al", 0.8201, 0.7146, 0.0813], ["Al", 0.2134, 0.222, 0.2977], ["O", 0.1992, 0.5222, 0.817], ["O", 0.3184, 0.8575, 0.2048], ["O", 0.6077, 0.1761, 0.7479], ["O", 0.0738, 0.1133, 0.0025], ["O", 0.1918, 0.0835, 0.2071], ["Al", 0.8292, 0.9342, 0.4502], ["Al", 0.1994, 0.6498, 0.4537], ["O", 0.7237, 0.5551, 0.2983], ["O", 0.6846, 0.7146, 0.5059], ["O", 0.1382, 0.3238, 0.7177], ["Al", 0.833, 0.86, 0.8966], ["La", 0.6665, 0.3428, 0.6648], ["O", 0.0622, 0.2458, 0.3503], ["Al", 0.3004, 0.5828, 0.926], ["Al", 0.5792, 0.7827, 0.0721], ["Al", 0.9488, 0.5194, 0.0963], ["O", 0.8259, 0.7702, 0.7605], ["O", 0.084, 0.8875, 0.6173], ["O", 0.8895, 0.293, 0.5847], ["O", 0.0494, 0.546, 0.9758], ["O", 0.8139, 0.569, 0.01], ["O", 0.1819, 0.3392, 0.9788], ["O", 0.449, 0.3753, 0.5055], ["Al", 0.1864, 0.7921, 0.6949], ["Al", 0.5158, 0.4933, 0.4331], ["O", 0.5041, 0.3285, 0.0569], ["Al", 0.4068, 0.7206, 0.2735], ["Al", 0.9527, 0.8502, 0.7062], ["O", 0.2398, 0.6784, 0.6028], ["O", 0.9195, 0.4409, 0.4013], ["O", 0.8463, 0.1744, 0.9364], ["Al", 0.7067, 0.8585, 0.6848], ["O", 0.5658, 0.9278, 0.1648], ["O", 0.8358, 0.805, 0.3546], ["O", 0.0774, 0.4823, 0.2002], ["O", 0.4638, 0.8287, 0.949], ["O", 0.4587, 0.5746, 0.3105], ["O", 0.2154, 0.9727, 0.42], ["O", 0.8947, 0.3694, 0.0863], ["O", 0.0518, 0.6622, 0.3905], ["Al", 0.6455, 0.6157, 0.6083], ["Al", 0.4312, 0.1631, 0.7659], ["Al", 0.1946, 0.9355, 0.2668], ["Al", 0.2032, 0.4247, 0.1196], ["O", 0.7033, 0.3927, 0.8906], ["O", 0.9498, 0.0289, 0.4438], ["O", 0.9336, 0.7663, 0.9825], ["O", 0.7814, 0.0803, 0.202], ["O", 0.7417, 0.865, 0.0312], ["O", 0.7988, 0.2672, 0.3498], ["O", 0.302, 0.7322, 0.388], ["Al", 0.9713, 0.0913, 0.8816], ["Al", 0.2247, 0.0866, 0.049], ["O", 0.0597, 0.8671, 0.2464], ["O", 0.3923, 0.3057, 0.8189], ["Al", 0.4884, 0.2662, 0.3878], ["Al", 0.3314, 0.8157, 0.0499], ["Al", 0.1016, 0.4225, 0.8728], ["Al", 0.3478, 0.9647, 0.8535], ["La", 0.5651, 0.5082, 0.1441], ["La", 0.4465, 0.7977, 0.5515], ["O", 0.9515, 0.9473, 0.8428], ["O", 0.33, 0.486, 0.0414]]}, "run_times": ["r²SCAN and HSE06 on the channel's crystal in our DFT code (8 atoms): 8 s on 16 vCPUs (Intel Xeon).", "melt and quench of the insulator on the channel with PET-MAD, 10 runs (290 atoms): 788 to 1,749 s each on 16 vCPUs (AMD EPYC, Intel Xeon).", "r²SCAN relaxation of the stack in our DFT code, 10 runs (386 atoms): 160 to 285 s each on 16 vCPUs (AMD EPYC, Intel Xeon).", "melt, quench and vibrations of the glass with PET-MAD, on its energy's gradient, 6 runs (120 atoms): 4,517 to 4,738 s each on 4 vCPUs (AMD EPYC).", "r²SCAN relaxation of the glass in our DFT code, 6 runs (120 atoms): 116 to 325 s each on 16 vCPUs (AMD EPYC, Intel Xeon).", "levels of the glass in our DFT code, once with HSE06 and twice with dielectric-dependent PBE0, 6 runs (120 atoms): 191 to 395 s each on 16 vCPUs (AMD EPYC, Intel Xeon)."]}